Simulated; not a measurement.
{"formula": "USi2", "space_group": "I4_1/amd", "property": "relaxed structure and ground state", "method": {"name": "revPBE", "program": "dft", "in_general": "The crystal is relaxed with density functional theory in a plane-wave PAW code, using revPBE, a GGA functional, with spin. DFT starts from a learned potential's guess (PET-MAD or PET-OMat) where that lies near the starting structure, and from the starting structure too where the guess goes far. A few collinear magnetic orders are tried wherever a moment survives, and the relaxation keeps the starting symmetry unless such an order lowers it. All this is at 0 K, for perfectly ordered crystals, without zero-point energy, spin–orbit coupling, a Hubbard U or long-range dispersion forces.", "caveats": ["The moments on uranium are the spins alone, without the orbital moment, which opposes the spin and is usually as large or larger. The real moments on uranium, and their order, may be quite different, and in many such metals they vanish.", "Spin–orbit coupling, which is left out, splits the 5f bands of uranium, and DFT can miss strong correlation in them, so the real states at the Fermi level may be quite different.", "Real samples usually lack some of their Si. This is the ideal structure, with none missing."]}, "notes": ["The moments on uranium are the spins alone, without the orbital moment, which opposes the spin and is usually as large or larger. The real moments on uranium, and their order, may be quite different, and in many such metals they vanish.", "Uranium has no stable isotope, so this crystal is radioactive."], "caution": "Some of these results are doubtful; see the notes after them.", "structure": {"origin_choice": 2, "cell": {"a": 3.929, "c": 14.265}, "sites": [["U", "4a", 0, 0.75, 0.125], ["Si", "8e", 0, 0.25, 0.2931]], "relaxed_in": "revPBE", "starting_structure": "a calculated one from the Materials Project", "before_relaxation": {"left_out_as_compressed": true, "compared_with": "the relaxed cell, which is over 3% larger"}}, "values": {"volume_Å3_per_atom": 18.36, "density_g_per_cm3": 8.87, "formation_energy_eV_per_atom": -0.347, "band_gap_eV": 0.0, "magnetic_order": "antiferromagnetic", "net_spin_moment_μB_per_formula_unit": 0.0, "largest_atomic_spin_moment_μB": 1.75}, "notes_on_the_results": {"notes": ["Relaxed USi₂: space group I4_1/amd, 6 atoms in the primitive cell, 18.36 Å³ per atom, 8.87 g/cm³", "Neighbours: U has 12 Si (8 at 3.01 and 4 at 3.10 Å). Si has 3 Si (2 at 2.32 and 1 at 2.34 Å) and 6 U (4 at 3.01 and 2 at 3.10 Å). The shortest U–U distance is 3.93 Å.", "Formation energy: −0.347 eV per atom, from α-U (space group Cmcm) and Si (space group Fd-3m).", "Magnetism: antiferromagnetic, with no net moment. Spins are parallel out to 3.93 Å, and opposed in all of the U–U pairs at 4.07 Å and in none at 5.56 Å. The spins form alternating (001) layers, 3.6 Å apart. The moments within atomic spheres, whose radii are about 0.4 of each atom's shortest bond and so grow with it, are U ±1.75 μB.", "This is the lowest state found from seven collinear starts. On the structure relaxed from parallel spins, rougher runs with fewer k-points give the states these energies in meV per U, by the share of U–U pairs that are opposed: this order (none at 3.93 Å and all at 4.07 Å), −85; all at 3.93 Å and half at 4.07 Å, −68; half at 3.93 Å and 3/4 at 4.07 Å, −54; none at 3.93 Å and half at 4.07 Å, −30; parallel, 0. With the full k-points, and relaxed only where that promised a gain, this state lies 84 meV per U below parallel spins. Relaxing this order promised next to no gain, so its structure is the one to which the parallel start relaxed. The list leaves out further states, from −25 up.", "The fillings of the 5f orbitals in these states weren't compared, so some of the difference between them may not be a coupling of the spins. A test from parallel spins can end in the filling that they have here, and so can't rule that out.", "Band gap (revPBE): none, so it is a metal. The density of states at the Fermi level, averaged over about 0.1 eV, is 1.23 per eV per atom. Spin–orbit coupling, which is left out, splits the 5f bands of uranium, and DFT can miss strong correlation in them, so the real states at the Fermi level may be quite different."]}, "run_times": {"this_calculation": ["revPBE single point, 9 runs: from 2 s (6 atoms, 400 k-points, light settings) to 42 s (12 atoms, 196 k-points, spin-polarised, light settings) on 4 vCPUs, summing to 3.2 min.", "revPBE single point, 3 runs (12 atoms, spin-polarised, light settings): from 8 s to 13 s (both of those: 288 k-points) on 16 vCPUs (AMD EPYC), summing to 31 s.", "revPBE relaxation (6 atoms, 400 k-points, spin-polarised, 6 steps): 31 s on 4 vCPUs (AMD EPYC).", "revPBE single point with band energies (6 atoms, 800 k-points, bands at 184 k-points, spin-polarised): 43 s on 4 vCPUs (AMD EPYC).", "Together these used 26 vCPU-minutes."]}}